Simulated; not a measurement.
{"property": "core-level binding energies and their shifts (XPS)", "surface": "fluorinated bixbyite In₂O₃(111), with 3.4 bridging F per nm²", "species": "Hhfac (hexafluoroacetylacetone (enol)), after a reaction on the surface. It is split into C5HF6O2 (bonded to the surface's In) and H (bonded to the surface's O). Within the adsorbate 1 O–H bond opened.", "structure_from": "r²SCAN+rVV10 in our DFT code relaxed it, after a search with a learned potential. That search was for the whole adsorbate and met this product on the way, so other products may lie lower, and the barrier to it wasn't calculated. In that functional it lies at -2.02 eV from the clean slab and the free adsorbate.", "series": ["Core levels of the products of the adsorption of Hhfac on fluorinated crystalline oxides, changing the oxide", "Core levels of the products of the adsorption of Hhfac on bixbyite In₂O₃(111), changing how the surface is ended"], "slab": "The slab was cut from the bulk crystal, with 3 trilayers, of which the lowest is held. Some of the top layer's O were each exchanged for two F, at places that were sought with the learned potential PET-MAD and ranked in r²SCAN+rVV10. Its back has the same ending, which is held too. Here its cell has 18 F, 68 O, 48 In, 5 C and 2 H in all, on 1.78 nm², which makes 0.56 of the added species per nm².", "definition": "A binding energy is the energy that takes one electron out of that atom's core shell, with the other electrons relaxed and the nuclei held, as in the main line of an X-ray photoelectron spectrum (XPS). It counts from the clean face's vacuum level, with the substrate's own lines held where they are on the clean face, as spectra are aligned in practice. A measured spectrum counts from the sample's Fermi level, and so lies several eV lower, so it's the distances between the lines here, the substrate's included, that compare with one. A shift is this line less the other, so that a positive one is a higher binding energy. Its initial-state part is the change in the depth of the shell's Kohn–Sham level without a hole, and its final-state part is the rest, which is negative where the hole is better screened. Satellites, multiplets and vibrations are left out.", "method": "Plane-wave PAW DFT in VASP 6.6.1, in r²SCAN, HSE06 and PBEsol, all on that one structure, with a cutoff of 450 eV, real-space projectors, Gaussian smearing of 0.05 eV, the Γ point, and the Coulomb kernel cut off across the vacuum. The PAW files are F, O, In_d, C and H. Each energy is the difference of two self-consistent total energies, with and without the hole (ΔSCF). The hole is spherical and has no spin, and the rest of the core is frozen. The runs have no spin. The electron leaves the slab. Our own classical correction turns the thin slab, with a hole in every cell, into a thick solid with one hole. It treats the hole as a charge in a layered dielectric (after Komsa and Pasquarello, Phys. Rev. Lett. 110, 095505, 2013), whose permittivity is the slab's own answer to a field in r²SCAN. With a hole the bands' fillings are held, with few or no empty bands, so VASP's warnings of too few bands and of their order are expected. The energy is minimised until a step gains under 3 meV, or for at most 16 steps (twice, if those still gain over 30), in PBEsol from the ground state's orbitals, and then in each other functional from the last one's. That aims at the state which grows out of the ground state, though where the hole pulls an empty level down, electrons can drift into it. Charges are Bader's, from critic2, and count the hole's own. They're only a rough guide to a shift, since a hole makes its atom's basin swell, and the border between two atoms of one element moves easily. So a species' gain of Bader electrons overstates what the hole draws from the slab, most of all where its atom is bonded to the surface. A bond here is a distance within about 0.4 Å of the sum of two covalent radii.", "scale": "The calculation gives only differences, so each functional is made to match one measured line of each element, which no shift depends on: O 1s at 539.9 eV in H2O gas (as given by Ozaki et al., 2016); F 1s at 694.31 eV in HF gas (as given by Beach, 1985); C 1s at 290.84 eV in CH4 gas (as given by Wang and Chong, 2025); In 3d5/2 at 443.9 eV from the Fermi level in indium (as given by the X-Ray Data Booklet), with HSE06 made to match r²SCAN on InMe3 gas instead. ", "known_errors": "Our lab check was on OH, water and small molecules on oxides, half of them on TiO₂. r²SCAN missed 14 measured shifts between two lines of one element in one sample by 0.30 eV on average, or 11% of their mean size (HSE06 by 0.31 eV and PBEsol by 0.29 eV), and by 1.1 at most, and had the right sign in 14 of the 14 of 0.2 eV or more. It missed 4 distances between lines of unlike elements by 0.34 eV on average, or 0.16% (HSE06 by 0.26 eV and PBEsol by 0.53 eV), and by 0.5 at most. That met our own marks. It had no case like this one, with such a species on this sort of substrate, so these values' errors may be larger. The scale of In is set in a metallic crystal, and carries over to other materials less well. On such scales r²SCAN's binding energies of gases were off from measurements by -0.1 to +0.1 eV for Sn, -1.2 to -0.3 eV for Ti, -1.1 to -0.3 eV for Cr, +0.3 to +0.4 eV for Fe and +0.2 to +0.9 eV for Co (at most 0.3%), and no other element was tested. A distance between such a line and another element's has that error too, and shifts between like compounds should be surer. On the molecules by which we chose the PAW files, r²SCAN's shifts differed on average from those of all-electron PySCF, whose whole core relaxes, by 0.03 eV for O (2%; 8 molecules; 0.05 eV in the final-state part alone), 0.03 eV for F (3%; 8 molecules; 0.01 eV in the final-state part alone), 0.05 eV for C (1%; 10 molecules; 0.03 eV in the final-state part alone) and 0.04 eV for In (2%; 3 molecules; 0.08 eV in the final-state part alone). In tests on a few insulators and semiconductors, a line moved by 0.03 eV on average and 0.16 at most with the holes twice as far apart, at the same coverage (21 holes, in PBEsol); by 0.03 eV on average and 0.10 at most with a thicker slab (9 holes, in PBEsol); by 0.01 eV on average and 0.08 at most with a finer k-mesh (15 holes, in PBEsol); by 0.03 eV on average and 0.13 at most with a cutoff of 600 eV and exact projectors (9 holes, in r²SCAN). Between our thin slabs of one compound, the distance of the substrate's own lines from each other varies by up to about 0.4 eV (0.7 in SrTiO₃). No shift of a surface species from a free molecule was checked against measurements, and such a one also has the error of the face's vacuum level. The lines are for this coverage, and include the field of the species in the other cells. In three PBEsol tests outside metals, a quarter of the coverage moved a line by 0.14 to 0.37 eV, or 14 to 27% of the species' change to the vacuum level. A line also depends on its structure: bonds 0.02 Å shorter moved one molecule's Hf 4f by 0.22 eV.", "substrate": {"about": "Its own lines are of a hole on one atom near the clean slab's middle, which is only 4 Å under its outermost atoms, moved by their initial-state shifts to the mean of that element's atoms there.", "binding_energy_eV": {"In 3d5/2": {"r²SCAN": 449.79, "HSE06": 449.83, "PBEsol": 449.72}, "O 1s": {"r²SCAN": 535.39, "HSE06": 535.37, "PBEsol": 535.58}}, "standard_deviation_of_those_atoms'_levels_in_r²SCAN_eV": {"In": 0.29, "O": 0.25}, "electronic_permittivity_in_the_slab's_middle_in_r²SCAN": 4.3, "change_of_the_vacuum_level_from_the_clean_face's_in_r²SCAN_eV": -0.16}, "lines": [{"line": "O 1s", "atom": "O1", "which_is": "O in C5HF6O2, bonded to C, and to In of the surface", "atoms_like_it_with_itself": 2, "bond_lengths_ang": {"C": [1.25], "surface In": [2.28]}, "height_over_the_clean_face's_outermost_heavy_atom_ang": 0.6, "binding_energy_eV": {"r²SCAN": 537.7, "HSE06": 537.66, "PBEsol": 537.66}, "shifts": [{"from": "the substrate's own line", "eV": {"r²SCAN": 2.31, "HSE06": 2.3, "PBEsol": 2.08}, "initial-state_part_in_r²SCAN_eV": 1.31, "final-state_part_in_r²SCAN_eV": 1.0}, {"from": "free Hhfac's O bonded to C", "eV": {"r²SCAN": -1.2, "HSE06": -1.25, "PBEsol": -1.29}, "initial-state_part_in_r²SCAN_eV": 0.17, "final-state_part_in_r²SCAN_eV": -1.37}], "in_r²SCAN": {"bader_charge_without_and_with_the_hole_e": [-1.21, -0.74], "species'_gain_of_bader_electrons_with_the_hole": 0.19, "range_of_the_like_atoms'_initial-state_shifts_from_this_one_eV": [0.0, 0.06], "correction_for_the_hole's_images_already_included_eV": 1.95}}, {"line": "F 1s", "atom": "F2", "which_is": "F in C5HF6O2, bonded to C", "atoms_like_it_with_itself": 6, "bond_lengths_ang": {"C": [1.34]}, "height_over_the_clean_face's_outermost_heavy_atom_ang": 1.9, "binding_energy_eV": {"r²SCAN": 693.61, "HSE06": 693.64, "PBEsol": 693.5}, "shifts": [{"from": "free Hhfac's F bonded to C (the mean of 6 such atoms, at 694.49 eV in r²SCAN, which lie from 694.41 to 694.63)", "eV": {"r²SCAN": -0.88, "HSE06": -0.9, "PBEsol": -0.95}, "initial-state_part_in_r²SCAN_eV": 0.09, "final-state_part_in_r²SCAN_eV": -0.97}], "in_r²SCAN": {"bader_charge_without_and_with_the_hole_e": [-0.67, 0.06], "species'_gain_of_bader_electrons_with_the_hole": 0.09, "range_of_the_like_atoms'_initial-state_shifts_from_this_one_eV": [-0.08, 0.44], "correction_for_the_hole's_images_already_included_eV": 2.11}}, {"line": "C 1s", "atom": "C3", "which_is": "C in C5HF6O2, bonded to O and 2 C", "atoms_like_it_with_itself": 2, "bond_lengths_ang": {"O": [1.26], "C": [1.39, 1.53]}, "height_over_the_clean_face's_outermost_heavy_atom_ang": 1.2, "doubt": "Its energy was slow to settle, probably as electrons drifted into a level that the hole pulls down. So every functional's value may include some or all of that transfer, and a measured line may be split, or lie higher. ", "binding_energy_eV": {"r²SCAN": 293.05, "HSE06": 293.32, "PBEsol": 292.9}, "shifts": [{"from": "free Hhfac's C bonded to O and 2 C (the mean of 2 such atoms, at 294.40 eV in r²SCAN, which lie from 294.33 to 294.47)", "eV": {"r²SCAN": -1.35, "HSE06": -1.29, "PBEsol": -1.42}, "initial-state_part_in_r²SCAN_eV": 0.08, "final-state_part_in_r²SCAN_eV": -1.43}], "in_r²SCAN": {"bader_charge_without_and_with_the_hole_e": [0.8, -0.31], "species'_gain_of_bader_electrons_with_the_hole": 0.25, "range_of_the_like_atoms'_initial-state_shifts_from_this_one_eV": [0.0, 0.07], "correction_for_the_hole's_images_already_included_eV": 1.97}}, {"line": "C 1s", "atom": "C4", "which_is": "C in C5HF6O2, bonded to 3 F and C", "atoms_like_it_with_itself": 2, "bond_lengths_ang": {"F": [1.33, 1.34, 1.35], "C": [1.54]}, "height_over_the_clean_face's_outermost_heavy_atom_ang": 2.5, "binding_energy_eV": {"r²SCAN": 297.87, "HSE06": 298.15, "PBEsol": 297.61}, "shifts": [{"from": "free Hhfac's C bonded to 3 F and C (the mean of 2 such atoms, at 298.93 eV in r²SCAN, which lie from 298.76 to 299.11)", "eV": {"r²SCAN": -1.06, "HSE06": -1.05, "PBEsol": -1.11}, "initial-state_part_in_r²SCAN_eV": -0.01, "final-state_part_in_r²SCAN_eV": -1.05}], "in_r²SCAN": {"bader_charge_without_and_with_the_hole_e": [1.87, 0.91], "species'_gain_of_bader_electrons_with_the_hole": 0.12, "range_of_the_like_atoms'_initial-state_shifts_from_this_one_eV": [0.0, 0.33], "correction_for_the_hole's_images_already_included_eV": 2.15}}, {"line": "C 1s", "atom": "C5", "which_is": "C in C5HF6O2, bonded to H and 2 C", "atoms_like_it_with_itself": 1, "bond_lengths_ang": {"H": [1.08], "C": [1.39, 1.4]}, "height_over_the_clean_face's_outermost_heavy_atom_ang": 1.9, "binding_energy_eV": {"r²SCAN": 290.46, "HSE06": 290.47, "PBEsol": 290.42}, "shifts": [{"from": "free Hhfac's C bonded to H and 2 C", "eV": {"r²SCAN": -1.33, "HSE06": -1.36, "PBEsol": -1.39}, "initial-state_part_in_r²SCAN_eV": -0.1, "final-state_part_in_r²SCAN_eV": -1.23}], "in_r²SCAN": {"bader_charge_without_and_with_the_hole_e": [0.18, -1.22], "species'_gain_of_bader_electrons_with_the_hole": 0.16, "correction_for_the_hole's_images_already_included_eV": 2.04}}, {"line": "In 3d5/2", "atom": "In6", "which_is": "surface In bonded to 5 O, and to 2 O of the species", "atoms_like_it_with_itself": 1, "bond_lengths_ang": {"O": [2.09, 2.21, 2.29, 2.29, 2.32], "species O": [2.28, 2.39]}, "height_over_the_clean_face's_outermost_heavy_atom_ang": -1.5, "binding_energy_eV": {"r²SCAN": 450.56, "HSE06": 450.62, "PBEsol": 450.39}, "shifts": [{"from": "the substrate's own line", "eV": {"r²SCAN": 0.77, "HSE06": 0.79, "PBEsol": 0.67}, "initial-state_part_in_r²SCAN_eV": 0.66, "final-state_part_in_r²SCAN_eV": 0.11}], "in_r²SCAN": {"bader_charge_without_and_with_the_hole_e": [1.99, 2.41], "correction_for_the_hole's_images_already_included_eV": 1.73}}, {"line": "O 1s", "atom": "O7", "which_is": "surface O bonded to H and 3 In", "atoms_like_it_with_itself": 1, "bond_lengths_ang": {"H": [0.97], "In": [2.19, 2.24, 2.32]}, "height_over_the_clean_face's_outermost_heavy_atom_ang": -0.9, "binding_energy_eV": {"r²SCAN": 537.84, "HSE06": 537.83, "PBEsol": 537.82}, "shifts": [{"from": "the substrate's own line", "eV": {"r²SCAN": 2.45, "HSE06": 2.46, "PBEsol": 2.24}, "initial-state_part_in_r²SCAN_eV": 1.48, "final-state_part_in_r²SCAN_eV": 0.97}], "in_r²SCAN": {"bader_charge_without_and_with_the_hole_e": [-1.31, -0.86], "correction_for_the_hole's_images_already_included_eV": 1.75}}], "agreement_of_the_functionals": {"shifts_whose_sign_they_agree_on": 8, "shifts_whose_sign_they_disagree_on": 0, "their_mean_span": "0.12 eV, or 9% of the shifts' mean size"}, "clean_face's_top_atoms'_binding_energies_in_r²SCAN_eV": ["F bonded to 2 In, 0.0 Å deep: 689.28", "F bonded to 2 In, 0.3 Å deep: 690.41", "In bonded to 4 O and 2 F, 1.2 Å deep: 450.34", "O bonded to 3 In, 0.6 Å deep: 535.25", "In bonded to 5 O and F, 1.3 Å deep: 450.08", "In bonded to 3 O and 3 F, 1.5 Å deep: 450.74", "In bonded to 5 O, 1.2 Å deep: 449.95", "O bonded to 4 In, 2.2 Å deep: 535.10", "O bonded to 4 In, 1.8 Å deep: 535.58", "In bonded to 5 O, 1.5 Å deep: 450.27"], "structure": {"about": "In Å, with z along the outward normal. The atoms with lines are numbered, and the rest of the species and the slab's nearest atoms follow.", "cell_ang": [[14.324, 0.0, 0.0], [-7.162, 12.405, 0.0], [0.0, 0.0, 23.0]], "atoms": ["O1 0.00 0.00 0.00", "F2 1.19 -1.95 1.32", "C3 0.56 2.76 0.63", "C4 1.11 -0.77 1.95", "C5 1.00 1.67 1.36", "In6 -0.19 0.99 -2.04", "O7 -2.12 -0.15 -1.44", "O -0.11 2.76 -0.45", "C 0.68 0.36 0.99", "F 2.27 -0.52 2.54", "F 0.17 -0.88 2.91", "C 1.01 4.15 1.09", "F 0.10 5.08 0.81", "F 1.33 4.22 2.37", "F 2.14 4.44 0.37", "H 1.59 1.83 2.25", "H -2.01 -0.23 -0.48", "O 1.70 1.77 -2.44", "In -3.68 1.28 -1.97", "O -1.85 2.41 -2.44", "In -1.53 -2.19 -2.16", "O -0.18 1.09 -4.33", "O 0.34 -1.17 -2.60", "F 2.62 -0.46 -0.49", "In 2.25 3.89 -2.22", "F 2.07 6.94 -0.52", "F 0.14 -3.30 -0.90", "In -1.57 4.48 -2.17", "O -3.27 -2.88 -1.22", "O 3.96 2.95 -1.48", "O -3.39 0.76 -4.09", "O 0.54 5.07 -2.41", "O -5.26 -0.08 -1.36", "O -1.62 6.44 -1.45", "In 2.03 -2.23 -1.74", "O -1.80 -1.76 -4.27", "In -1.93 2.22 -4.73", "In 0.12 -0.99 -4.86", "In 0.31 7.27 -1.89", "In 1.91 1.75 -4.72"]}, "run_times": ["the ground state of a slab in VASP, in PBEsol and then r²SCAN and then HSE06, with its answer to a field (141 atoms): 5,346 s on 16 vCPUs (AMD EPYC).", "a core hole of a slab in VASP, in PBEsol and then r²SCAN and then HSE06, 7 runs (141 atoms): 2,824 to 3,299 s each on 16 vCPUs (AMD EPYC, Intel Xeon)."]}